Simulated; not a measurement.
{"formula": "VCo3", "space_group": "P6_3/mmc", "property": "the formation energy and the cohesive energy", "method": {"name": "the RPA on formation and cohesion, starting from the crystal as relaxed in r²SCAN", "program": "VASP 6.6.1", "as_run": ["VASP calculated the energy by the RPA, with exact exchange, on r²SCAN's orbitals, for the structure that r²SCAN relaxed, and moved no atom."], "by_quantity": ["formation energy: RPA; from ferromagnetic hcp Co"], "in_general": "Exact exchange plus correlation in the random-phase approximation (RPA), on r²SCAN's orbitals, for the relaxed crystal, its elements and most free atoms, without vibrations. It takes metals and magnets. In our tests it missed 41 measured formation enthalpies by 0.05 eV per atom on average, and r²SCAN by 0.07. Twelve light insulators' cohesive energies were 0.1 to 0.4 eV per atom below the measurements in Goldzak et al. (2022). VASP gives the exchange and correlation energies. In a second check, our DFT code repeats them for the crystal and most elements, but no free atom. Our own scripts combine and extrapolate runs with several cutoffs, k-meshes, boxes and frozen cores.", "caveats": ["In our two tests on magnetic alloys the RPA was no surer than r²SCAN: both came within 0.02 eV per atom of CoPt's measured formation enthalpy, and bound FePt about 0.1 too strongly.", "The error is judged from the changes with the k-mesh and from tests against a second program. It leaves out the RPA's own error.", "The RPA's orbitals, r²SCAN's and not PBEsol's, were chosen here partly because they matched measured energies and volumes slightly better, in tests that may have included this crystal."]}, "notes": ["VASP calculated the energy by the RPA, with exact exchange, on r²SCAN's orbitals, for the structure that r²SCAN relaxed, and moved no atom.", "In our two tests on magnetic alloys the RPA was no surer than r²SCAN: both came within 0.02 eV per atom of CoPt's measured formation enthalpy, and bound FePt about 0.1 too strongly.", "The energy of VCo₃ is raised by an estimated 0.04 eV per atom, in step with its pure elements' when their magnetism is taken from PBEsol's orbitals, which give truer moments.", "Each code has its own such shift, which cancels in a formation energy as far as the atoms keep their elements' moments.", "The error is judged from the changes with the k-mesh and from tests against a second program. It leaves out the RPA's own error. The calculations went as far as 18 k-points for VCo₃, with reduced cutoffs on the finest mesh."], "structure": {"cell": {"a": 4.978, "c": 12.136}, "sites": [["V", "2b", 0, 0, 0.25], ["V", "4f", "1/3", "2/3", 0.089], ["Co", "6h", 0.5042, 0.0084, 0.25], ["Co", "12k", 0.1664, 0.3328, 0.5827]], "relaxed_in": "r²SCAN", "starting_structure": "a calculated one from the Materials Project"}, "values": {"formation_energy_by_the_RPA_in_eV_per_atom": "-0.11 (from ferromagnetic hcp Co)", "cohesive_energy_by_the_RPA_in_eV_per_atom": null}, "notes_on_the_results": {"notes": ["Formation energy by the RPA: −0.11 ± 0.07 eV per atom, from bcc V (space group Im-3m) and ferromagnetic hcp Co (space group P6_3/mmc), whose energies were found beforehand. r²SCAN makes the moments of metallic Co too large, so the magnetic part of its energy is the RPA's on PBEsol's orbitals, which in VASP raises the metal's energy by 0.09 eV for each Co atom. Solid V and Co are as r²SCAN+rVV10 relaxed them.", "r²SCAN itself gives a formation energy of −0.042 eV per atom, from ferromagnetic fcc Co (space group Fm-3m, lower in r²SCAN than its usual form). From the RPA's forms of the elements it would give about −0.06.", "There is no cohesive energy by the RPA, since this set-up has no energy for a free atom of V. r²SCAN itself gives a cohesive energy of 4.76 eV per atom.", "VCo₃ was run with spin, in the magnetic order that it was relaxed in, and r²SCAN's orbitals give it up to 1.2 μB on an atom."], "on_the_method": {"uncertainty_of_the_calculation": {"formation energy": "0.07 eV per atom"}}}, "run_times": {"this_calculation": ["Choice of k-meshes: 1 s on 4 vCPUs (Intel Xeon).", "VASP, r²SCAN ground state, 2 runs (24 atoms, spin-polarised): 3.1 min (4 k-points) and 1.7 h (864 k-points) on 16 vCPUs (AMD EPYC).", "VASP, RPA@r²SCAN total energy with its ground state (24 atoms, 4 k-points, 460 eV cutoff, all bands, 307 eV response cutoff, spin-polarised): 5.5 h on 32 vCPUs (Intel Xeon).", "VASP, RPA@r²SCAN total energy at reduced cutoffs with its ground state, 3 runs (24 atoms, 380 eV cutoff, bands to 220 eV, 150 eV response cutoff, spin-polarised): from 20 min (4 k-points) to 5.9 h (18 k-points) on 32 vCPUs, summing to 7.5 h.", "Together these used 442 vCPU-hours."]}}